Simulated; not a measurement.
{"formula": "Sc4Mg5", "space_group": "I4/mmm", "property": "magnetic ground state among collinear orders", "method": {"name": "r²SCAN", "program": "dft", "known_error": "On metals with no moment on V to Ni or in an f shell in our tests, it told rightly whether a magnet has a net moment or is an antiferromagnet in 4 of 7, gave moments to 7 of 18 that have no magnetic order, and made weak magnets' moments several times too large. Its competing phases and elements may have used one too. Put on one zero, their energies agreed within 0.13 meV per atom in nine of ten, but about one magnetic run in fifty ended in another state."}, "notes": ["The moments are spins alone, and a site's is that within a sphere whose radius is about 0.4 of its atom's shortest bond."], "caution": "Some of these results are doubtful; see the notes after them.", "values": {"magnetic_order": "antiferromagnetic", "kind_of_order_is_decided_in_this_method": true, "net_moment_μB_per_formula_unit": 0.0, "site_moments_μB": {"Sc": [0.37, -0.37]}, "list_of_orders": [{"order": "the ground state's order (spins opposed in none of the Sc–Sc pairs at 3.15 Å and all at 4.45 Å)", "energy_meV_per_magnetic_atom": -13.4}, {"order": "spins opposed in half of the Sc–Sc pairs at 3.15 Å and all at 4.45 Å (0.2 μB on only half of the Sc)", "energy_meV_per_magnetic_atom": -1.8}, {"order": "parallel spins (0.1 μB on Sc)", "energy_meV_per_magnetic_atom": 0}, {"order": "no moments", "energy_meV_per_magnetic_atom": 1.7}]}, "structure": {"cell": {"a": 9.491, "c": 4.707}, "sites": [["Sc", "8i", 0.3328, 0, 0], ["Mg", "2a", 0, 0, 0], ["Mg", "8h", 0.3352, 0.3352, 0]], "relaxed_in": "r²SCAN", "starting_structure": "a calculated one from the Alexandria database"}, "ground_state": {"method": "r²SCAN", "program": "dft", "energy_above_hull_meV_per_atom": 12}, "notes_on_the_results": {"notes": ["By their coarse meshes of k-points, the list's energies can be several meV off.", "Spins are parallel out to 3.25 Å, and opposed in all of the Sc–Sc pairs at 4.47 Å and in none at 4.71 Å. The spins form (100) layers 1.6 Å apart, three up and three down. DFT often gives a metal weak moments that the real one lacks, so this one's may not be real.", "This is the lowest state found from 13 collinear starts. The list's distances and energies, per Sc, are from rougher runs with fewer k-points, on the structure relaxed from parallel spins. With the two compared states relaxed and with the full k-points, this state lies 13.5 meV per Sc below parallel spins."]}}